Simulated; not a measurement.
{"fragment": "CHNC", "formula": "C2HN", "face": "Mo(111)", "about": "Part of a network of reactions for the thermal atomic layer deposition of Mo on itself. The slab was cut from the crystal at rev-vdW-DF2's lattice (a = 3.149 Å), and is 9.7 Å thick, with its lowest 50% of atoms held. In rev-vdW-DF2 its surface energy is 8% above that of the lowest face that was tried, (110). In rev-vdW-DF2's tests of this slab with Cl, CO and an adatom, a finer k-mesh than the energies' moved an energy of adsorption by up to 0.03 eV (1.5%), a wider cell (where the site was the same) by 0.010 eV (0.6%), and more held layers by 0.06 eV (3.7%), where the percentages are of those energies' mean size.", "method": "Plane-wave PAW DFT. rev-vdW-DF2 made the structures and vibrations, from starts that learned potentials proposed, and r²SCAN+rVV10, optB88-vdW and RPBE are single points on those structures. optB88-vdW is close kin to rev-vdW-DF2, so their agreement shows little, and RPBE has no dispersion, so it binds large fragments too weakly. A star marks what is adsorbed. Each fragment is alone in its cell on a clean face, where a film that grows is crowded and rough. Energies are electronic, with no zero-point energy unless they say so. The slab is Mo84, with its lowest 42 atoms held, in a cell of 1.20 nm² by 25 Å, with a dipole correction. Its k-mesh is 2×2 shifted for structures and 3×3 shifted for energies, which are extrapolated from a Gaussian smearing of 0.2 eV. Each energy had a search for lower electronic states. rev-vdW-DF2's also tested for a magnet, and the other methods have spin only where it found one. Free molecules and solids were relaxed in rev-vdW-DF2 too, in cells and meshes of their own, and each method has one cutoff for them and the slab. Atoms count as bonded within 1.22 times the sum of their covalent radii plus 0.1 Å, and hollows of different stacking aren't told apart. Wavenumbers are with the slab held still, so by the reduced mass the stretch of a bond to one of its atoms is too low, by up to about half where that atom is much the lighter.", "search": "The learned potential PET-MAD relaxed 112 starts, which were made by docking it at random sites. It then tried 64 changes to the lowest. Another learned potential relaxed 144 more starts. DFT relaxed 2 of the proposed structures.", "known_errors": ["Against 9 binding energies of H, O and small molecules on Ru, Rh and Ir, derived from measurements, the mean absolute error was 0.33 eV (29% of the mean size) in rev-vdW-DF2, 0.49 (43%) in r²SCAN+rVV10, 0.33 (29%) in optB88-vdW and 0.29 (25%) in RPBE. In rev-vdW-DF2, all of them were too strong. RPBE's error is mostly that of NH₃ and two alkanes, which it binds too weakly or not at all. In rev-vdW-DF2, 7 differences between them of over 0.2 eV (0.61 on average) were 25% off, and 100% had the right sign. So rev-vdW-DF2 missed our pass mark (0.2 eV and 25%, with differences under 50% off and 85% right in sign). Trends between faces are barely tested. No measured case had a halogen, a precursor or a large ligand, or was on Mo or a compound.", "A random 75 early fragments were searched again, about three times as hard and from another seed. In rev-vdW-DF2 that found a state over 0.1 eV lower (3% of a mean formation energy) in 6 of them, by at most 0.8 eV. The larger ones among them had had about 50 to 65 starts on PET-MAD, where later ones have 112."], "formation_energy_eV": {"reaction": "2 CH4(g) + NH3(g) → CHNC* + 5 H2(g)", "rev-vdW-DF2": 2.14, "r²SCAN+rVV10": 2.48, "optB88-vdW": 2.21, "RPBE": 3.15, "range": "1.01 eV, 40% of their mean size (0.34 eV without RPBE)", "signs": "agree"}, "in_rev-vdW-DF2": {"bonded": "C to 4 Mo; N to 1 Mo; C to 3 Mo", "bonds_to_the_slab_Å": {"C1–Mo(s)": [2.15, 2.17, 2.19, 2.32], "N2–Mo(s)": [2.15], "C3–Mo(s)": [2.27, 2.34, 2.44]}, "own_bonds_Å": {"C1–N2": 1.36, "N2–C3": 1.41, "C3–H4": 1.1}, "bader_charge_e": -1.63, "bader_charges_e": {"C1": -0.38, "N2": -1.09, "C3": -0.18, "H4": 0.02}, "work_function_eV": {"clean": 4.27, "with_it": 4.39}, "d_band_centre_of_the_bonded_atoms_when_clean_eV": -0.16, "largest_move_of_a_slab_atom_Å": 0.29, "wavenumbers_cm-1": "213 244 311 338 395 430 563 771 979 1115 1231 2945", "structure_Å": "C1 0.00 0.00 0.56; N2 0.12 -0.92 1.55; C3 -0.21 -2.26 1.29; H4 -0.07 -2.87 2.20; Mo(s) -0.55 -0.77 -1.55; Mo(s) 1.22 1.26 -0.69; Mo(s) -1.38 1.58 0.02; Mo(s) 1.72 -1.29 0.16; Mo(s) 0.28 -3.25 -0.69; Mo(s) -2.15 -2.67 0.05"}, "run_times": ["a search for a fragment's poses with the learned potential PET-MAD (88 atoms): 253 s on 16 vCPUs (AMD EPYC).", "relaxations with a learned potential, and not DFT (88 atoms): 19 s on one shared H100.", "rev-vdW-DF2 relaxation of a slab, 3 runs (84 to 88 atoms): 71 to 200 s each on 16 vCPUs (AMD EPYC, Intel Xeon).", "rev-vdW-DF2 single point on a slab, with a search for lower electronic states, 3 runs (84 to 88 atoms): 55 to 929 s each on 16 vCPUs (AMD EPYC, Intel Xeon).", "r²SCAN+rVV10 single point on a slab, with a search for lower electronic states, 2 runs (84 to 88 atoms): 183 to 462 s each on 16 vCPUs (AMD EPYC, Intel Xeon).", "optB88-vdW single point on a slab, with a search for lower electronic states, 2 runs (84 to 88 atoms): 81 to 105 s each on 16 vCPUs (AMD EPYC, Intel Xeon).", "RPBE single point on a slab, with a search for lower electronic states, 2 runs (84 to 88 atoms): 125 to 168 s each on 16 vCPUs (AMD EPYC, Intel Xeon).", "rev-vdW-DF2 force constants of an adsorbate by finite differences in the DFT code (88 atoms): 636 s on 16 vCPUs (AMD EPYC)."]}